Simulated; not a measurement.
{"formula": "RbNiThS3", "space_group": "Cmcm", "property": "electric field gradients and quadrupole couplings", "method": {"name": "r²SCAN+rVV10", "program": "our DFT code", "known_error": "In our tests on 74 crystals, none a known magnet or with a U, 83 quadrupole couplings lay typically 10% from the measured ones, but small ones can be far off, and in four salts with nearly degenerate d orbitals Fe's Mössbauer splittings were mostly 1.6 to 3 times too large."}, "notes": ["The gradients are for atoms at rest. Vzz is the tensor's principal value of largest size. A coupling is the size of eQVzz/h, for the isotope's tabulated quadrupole moment Q (Stone, IAEA, INDC(NDS)-0833, 2021). A site's number counts its element's sites in the structure's order.", "Spin–orbit coupling is left out, which can move the gradients at and beside Th. In our tests it moved some heavy elements' by next to nothing, and Bi's in Bi₂Se₃ by over half.", "The gradient at Ni is less sure than the known error says. In our repeats of gradients over 0.3 × 10²¹ V/m² that passed our other checks, our DFT code's and VASP's sizes differed by over a quarter at 17 of 48 sites of Ni and 12 of 44 of Ir, against 4% of all others.", "We haven't compared a gradient at Th with measurement, so the known error doesn't cover it.", "The gradients are those of the magnetic state, whose order, uneven filling of the orbitals or slight distortion can give a site a gradient or an asymmetry that the structure's symmetry forbids. Where it makes a site's atoms differ, the largest is given. An NQR line leaves out the hyperfine field of that order, which would split it.", "The remaining notes are on the crystal's structure and ground state.", "r²SCAN's large moments can open a gap in a chalcogenide or pnictide of Fe, Co or Ni that is really a metal, as FeSe is, though a real gap may also be over twice as wide.", "r²SCAN+rVV10 can choose the wrong magnetic order, or give one to a crystal that really has none."], "caution": "Some of these results are doubtful; see the notes after them.", "values": {"sites": {"Rb": {"Vzz_1e21_V_per_m2": -1.38, "asymmetry": 0.97, "isotope": "87Rb", "quadrupole_coupling_size_MHz": 4.45, "highest_NQR_line_MHz": 2.55}, "Ni": {"Vzz_1e21_V_per_m2": -17.2, "asymmetry": 0.89, "isotope": "61Ni", "quadrupole_coupling_size_MHz": 67.4, "highest_NQR_line_MHz": 37.9}, "Th": {"Vzz_1e21_V_per_m2": 21.7, "asymmetry": 0.41, "isotope": "229Th", "quadrupole_coupling_size_MHz": 1633, "highest_NQR_line_MHz": 475}, "S1": {"Vzz_1e21_V_per_m2": -5.42, "asymmetry": 0.6, "isotope": "33S", "quadrupole_coupling_size_MHz": 9.09, "highest_NQR_line_MHz": 4.81}, "S2": {"Vzz_1e21_V_per_m2": 5.86, "asymmetry": 0.18, "isotope": "33S", "quadrupole_coupling_size_MHz": 9.84, "highest_NQR_line_MHz": 4.95}}}, "structure": {"cell": {"a": 4.088, "b": 13.955, "c": 10.697}, "sites": [["Rb", "4c", 0, 0.2606, 0.25], ["Ni", "4c", 0, 0.5356, 0.25], ["Th", "4a", 0, 0, 0], ["S", "4c", 0, 0.9509, 0.25], ["S", "8f", 0, 0.3751, 0.5684]], "relaxed_in": "r²SCAN+rVV10", "starting_structure": "a calculated one from the Open Quantum Materials Database"}, "ground_state": {"method": "r²SCAN+rVV10", "program": "our DFT code", "energy_above_hull_meV_per_atom": 30, "magnetic_order": "antiferromagnetic"}, "notes_on_the_results": {"notes": ["Where the asymmetry is near 1, Vzz's sign and axis say little."]}, "run_times": {"this_property": ["Our DFT code, r²SCAN+rVV10 single point with electric field gradients (24 atoms, 72 k-points, spin-polarised): 30 s on 16 vCPUs (AMD EPYC)."]}}